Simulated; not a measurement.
{"formula": "Tl3PuSb2Te6", "space_group": "C2/m", "property": "Mössbauer parameters", "of": {"nucleus": "121Sb"}, "method": {"name": "r²SCAN+rVV10", "program": "dft", "known_error": "In our tests its isomer shifts missed 16 measured ones by 0.5 mm/s on average, and its quadrupole couplings missed 83 measured ones of various elements, three of them Sb's, by 10% in the median."}, "notes": ["The parameters are for atoms at rest. Velocities are for the γ ray of 37.13 keV. The coupling is eQVzz, for the ground level's tabulated quadrupole moment Q of −543 mb (Stone, IAEA, INDC(NDS)-0833, 2021).", "The hyperfine field rests on the calculated magnetic order, leaves out its orbital and dipolar parts, and isn't given as a value. At Sb in Pd₂MnSb it was 15% too large (Phys. Rev. C 13, OSTI 7362589).", "The isomer shift is against InSb, from the density at the nucleus by a straight line that is fitted to the measured shifts of 16 sites. In our tests that line put InSb itself at +0.47 mm/s, and not at zero. How well it ranks similar crystals hasn't been tested.", "Spin–orbit coupling is left out, which can move the gradients at and beside Tl, Pu, Sb and Te. In our tests it moved some heavy elements' by next to nothing, and Bi's in Bi₂Se₃ by over half.", "The gradients are those of the magnetic state, whose order, uneven filling of the orbitals or slight distortion can give a site a gradient or an asymmetry that the structure's symmetry forbids.", "The remaining notes are on the crystal's structure and ground state.", "A partly filled 5f shell has several states in r²SCAN, and a calculation can end in one that is up to 0.1 eV per atom above the lowest, with another gap and another ranking of the magnetic orders.", "With moments on an open 5f shell, the gap in r²SCAN+rVV10 was typically one to two thirds of HSE06's in our tests, both without spin–orbit coupling, which may narrow them.", "With spin–orbit coupling a gap in r²SCAN+rVV10 is usually too narrow, so it needn't be nearer the real one than the gap without.", "r²SCAN+rVV10 can choose the wrong magnetic order, or give one to a crystal that really has none."], "caution": "The crystal's structure or ground state is in some doubt; see the notes after the results.", "values": {"sites": {"Sb": {"isomer_shift_mm_per_s": -6.75, "quadrupole_coupling_mm_per_s": 1.32, "Vzz_1e21_V_per_m2": -3.01, "asymmetry": 0.25, "Vzz_axis": "at 54° to its shortest bond (to Te)", "contact_hyperfine_field_T": null}}}, "structure": {"cell": {"a": 7.798, "b": 13.302, "c": 8.294, "beta": 107.57}, "sites": [["Tl", "2a", 0, 0, 0], ["Tl", "4g", 0, 0.3372, 0], ["Pu", "2d", 0, 0.5, 0.5], ["Sb", "4h", 0, 0.1668, 0.5], ["Te", "4i", 0.2303, 0, 0.7132], ["Te", "8j", 0.2445, 0.3311, 0.7218]], "relaxed_in": "r²SCAN+rVV10", "starting_structure": "a calculated one from the Alexandria database"}, "ground_state": {"method": "r²SCAN+rVV10", "program": "dft", "energy_above_hull_meV_per_atom": 9, "magnetic_order": "antiferromagnetic"}, "notes_on_the_results": {"notes": ["At Sb the calculation gives a contact hyperfine field of size 2.6 T.", "By Löwdin's projections, Sb's valence shell holds 1.94 s and 2.63 p electrons, of which the p orbital along the axis of Vzz holds 0.90 electrons, and the two across it 0.87 each on average. These counts move charge from anions to cations, so they compare only between sites with like neighbours, and to about 0.03 electron. In our tests an imbalance of under 0.2 electron followed the gradient poorly. In a few test crystals an s electron was worth about −19 mm/s of shift, and a p electron +1.", "The remaining notes are on the crystal's structure and ground state.", "The ground state's moments on plutonium are the spins alone, without the orbital moments that spin–orbit coupling brings. The real moments on plutonium, and their order, may be quite different, or they may vanish.", "The ground state's band edges weren't searched for again with spin–orbit coupling, so its gap with that may be too wide."]}, "run_times": {"this_property": ["r²SCAN+rVV10 single point with electric field gradients (24 atoms, 60 k-points, spin-polarised): 67 s on 16 vCPUs (AMD EPYC).", "r²SCAN+rVV10 single point (24 atoms, 60 k-points, spin-polarised): 3.6 min on 16 vCPUs (Intel Xeon).", "Together these used 76 vCPU-minutes."]}}